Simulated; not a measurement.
{"formula": "Bi2Sn2O7", "space_group": "Cc", "property": "refractive index and optical absorption", "method": {"name": "r²SCAN by independent particles, moved to HSE06's gap, without excitons, local fields, phonons or spin–orbit coupling", "program": "dft", "known_error": "In our tests on 54 crystals with direct gaps over 1.2 eV, it missed the refractive index measured below the gap by 3% on average, while Abbe numbers were about a quarter too high, and absorption near the edge was often only half the measured."}, "notes": ["If p, d or f levels of Bi form a band edge, spin–orbit coupling mixes them, which can brighten a weak or forbidden transition, though not one that parity forbids, and can shrink the spread between polarisations.", "The onsets share the error of HSE06's gap. In our tests on 56 compounds of Tl, Pb or Bi, HSE06 without spin–orbit coupling missed the measured gap by 0.5 eV on average, and was usually too wide.", "The remaining notes are on the crystal's structure and ground state.", "With spin–orbit coupling a gap in r²SCAN is usually too narrow, so it needn't be nearer the real one than the gap without."], "caution": "Some of these results are doubtful; see the notes after them.", "values": {"refractive_index_at_long_wavelengths": 2.18, "electronic_permittivity": 4.77, "refractive_index_at_589_nm": 2.26, "refractive_index_at_589_nm_by_polarisation": {"along a": 2.24, "along b": 2.26, "perpendicular to the ab plane": 2.27}, "birefringence_at_long_wavelengths": 0.02, "birefringence_at_589_nm": 0.022, "abbe_number": 23, "onset_of_direct_absorption_at_1_per_μm_eV": 4.07, "onset_above_band_gap_eV": 0.32, "onset_of_direct_absorption_at_10_per_μm_eV": 4.39, "direct_absorption_at_589_nm_per_μm": 0, "efficiency_of_an_ideal_solar_cell_0.5_μm_thick_by_direct_absorption_percent": 0.1}, "structure": {"cell": {"a": 13.201, "b": 7.563, "c": 13.179, "beta": 110.02}, "sites": [["Bi", "4a", 0, 0.0159, 0], ["Bi", "4a", 0.0426, 0.4739, 0.5024], ["Bi", "4a", 0.0578, 0.2458, 0.7663], ["Bi", "4a", 0.2814, 0.2075, 0.0367], ["Sn", "4a", 0.0277, 0.2474, 0.2673], ["Sn", "4a", 0.2762, 0.4955, 0.264], ["Sn", "4a", 0.2803, 0.251, 0.5205], ["Sn", "4a", 0.2811, -0.0007, 0.774], ["O", "4a", 0.1068, 0.2453, 0.9463], ["O", "4a", 0.1136, 0.4563, 0.2354], ["O", "4a", 0.1172, 0.2617, 0.432], ["O", "4a", 0.1174, 0.0389, 0.2416], ["O", "4a", 0.234, 0.2527, 0.7969], ["O", "4a", 0.2337, 0.4495, 0.6019], ["O", "4a", 0.2518, 0.045, 0.61], ["O", "4a", 0.3063, 0.2464, 0.223], ["O", "4a", 0.313, 0.0405, 0.4368], ["O", "4a", 0.323, 0.4377, 0.4277], ["O", "4a", 0.4397, 0.4476, 0.8131], ["O", "4a", 0.4408, 0.2738, 0.6073], ["O", "4a", 0.4425, 0.0571, 0.8162], ["O", "4a", 0.4777, 0.2552, 0.0673]], "relaxed_in": "r²SCAN", "starting_structure": "a calculated one from the Open Quantum Materials Database"}, "ground_state": {"method": "r²SCAN", "program": "dft", "energy_above_hull_meV_per_atom": 0, "magnetic_order": "none"}, "notes_on_the_results": {"notes": ["Every transition is moved up by 0.66 eV, which makes the least direct gap 3.78 eV, as in HSE06. The band gap in HSE06 is 3.75 eV, and without phonons nothing is absorbed between the two.", "The transition across r²SCAN's least direct gap, at Γ, is weak: its Kane energy 2|p|²/m is 0.12 eV, as a mean over polarisations. The first transition at that point whose mean Kane energy is 1 eV or more lies 0.27 eV higher.", "Some polarisation reaches 1 per μm at 4.03 eV, and at 4.19 eV all of them do, a spread of 0.16 eV. The first polarisation lies at 6° from a and the last nearly perpendicular to the ab plane, 87° apart.", "Up to 11 eV, the mean ε₂, smoothed, has peaks of 5.2 at 5.2 eV, 5.9 at 5.7 eV and 7.7 at 7.0 eV.", "Spin–orbit coupling, which is left out, narrows the least direct gap by 0.41 eV, and may move the onsets by as much.", "The remaining notes are on the crystal's structure and ground state.", "Learned potentials relaxed some other structures of this formula and put them higher, and DFT didn't calculate them, so one may still be lower.", "The ground state's band edges weren't searched for again with spin–orbit coupling, so its gap with that may be too wide.", "Without spin–orbit coupling, a wide gap in r²SCAN of an oxide of Bi is typically within about 10% of the measured edge of absorption."]}, "run_times": {"this_property": ["HSE06 single point with band energies (44 atoms, 15 k-points, bands at 5 k-points): 80 s on 32 vCPUs (AMD EPYC).", "r²SCAN single point with independent-particle optics, 2 runs (44 atoms, 30 k-points): 49 s (1 k-point for the optics, 69 empty bands) and 16 min (132 empty bands) on 16 vCPUs (AMD EPYC).", "Together these used 5.2 vCPU-hours."]}}